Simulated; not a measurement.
{"formula": "CsIn2Br3", "space_group": "Pmc2_1", "property": "relaxed structure and formation energy", "method": {"name": "r²SCAN+rVV10", "program": "dft"}, "notes": ["A learned potential took the relaxation's first steps, and DFT finished it. No distortion of lower symmetry was looked for, except any that an order of spins or orbitals brings, so the crystal may be unstable against one.", "The hull is built from a list of measured and predicted phases of these elements, in the same method. Most of those were relaxed by a learned potential and then loosely by DFT, which in a few left the potential's cell as it was.", "A label such as In1 counts that element's sites, in the structure's order.", "The formation energy is relative to bcc Cs, fcc In and solid Br₂.", "Our list of phases has no other structure of this formula, so none was compared.", "The gap of a halide in r²SCAN+rVV10 is typically 25 to 35% too narrow, by our tests."], "values": {"formation_energy_eV_per_atom": -1.149, "energy_above_hull_meV_per_atom": 46, "cohesive_energy_eV_per_atom": 2.9, "band_gap_eV": 1.61, "gap_is_direct": false, "least_direct_gap_eV": 1.91, "density_g_per_cm3": 4.61, "volume_Å3_per_atom": 36.13, "magnetic_order": "none", "dimensions_of_bonding": 3, "is_polar": true, "nearest_neighbours_Å": {"In–Br": 2.85, "Cs–Br": 3.58}, "neighbours": {"Cs": "7 Br (1 at 3.58, 4 at 3.62 and 2 at 3.63 Å)", "In1": "6 Br at 3.21 to 3.58 Å and 2 In at 3.32 Å [InBr₆ trigonal prism]", "In2": "5 Br (1 at 2.85, 2 at 3.16 and 2 at 3.31 Å) and 2 In at 3.32 Å", "Br1": "6 In at 3.16 to 3.58 Å and 1 Cs at 3.58 Å", "Br2": "2 In at 3.21 Å (87° apart) and 4 Cs (2 at 3.62 and 2 at 3.63 Å)", "Br3": "3 In (1 at 2.85 and 2 at 3.29 Å) and 2 Cs at 3.62 Å"}, "lowest_mixture_of_other_formulas": [{"formula": "Cs3In2Br9", "space_group": "P6_3/mmc", "share_of_atoms": 0.778, "formation_energy_eV_per_atom": -1.537, "structure_is_from": "Alexandria"}, {"formula": "In", "share_of_atoms": 0.222}], "energy_above_that_mixture_meV_per_atom": 46}, "structure": {"cell": {"a": 4.408, "b": 11.27, "c": 8.726}, "sites": [["Cs", "2a", 0, 0.1142, 0], ["In", "2a", 0, 0.2809, 0.4684], ["In", "2b", 0.5, 0.4888, 0.3757], ["Br", "2a", 0, 0.4205, 0.1075], ["Br", "2b", 0.5, 0.1041, 0.3298], ["Br", "2b", 0.5, 0.2785, 0.7478]], "relaxed_in": "r²SCAN+rVV10", "before_relaxation": {"source": "a calculated one from the Alexandria database", "space_group": "Pmc2_1", "cell": {"a": 4.524, "b": 11.691, "c": 8.873}, "sites": [["Cs", "2a", 0, 0.1181, 0], ["In", "2a", 0, 0.2798, 0.4679], ["In", "2b", 0.5, 0.4957, 0.3688], ["Br", "2a", 0, 0.4244, 0.1079], ["Br", "2b", 0.5, 0.1045, 0.3335], ["Br", "2b", 0.5, 0.2736, 0.7414]]}}, "notes_on_the_results": {"notes": ["Through its 6 Br, In1 shares edges with 6 In, and corners with 4 In (In–Br–In 136°). Through its 5 Br, In2 shares edges with 8 In, and corners with 6 In (In–Br–In 136 to 147°). That count leaves out Cs.", "The relaxed crystal is itself among the listed phases, one from Alexandria.", "No moments survive from a start with parallel spins.", "The band gap is indirect, from Γ to the zone-boundary point k = (0.5, 0.5, 0). The least direct gap lies at the zone-boundary point k = (0.5, 0.5, 0). Here k is in the reciprocal axes of the conventional cell."], "on_the_method": {"known_error": "On compounds with a large volume per atom in our tests, it missed measured formation enthalpies by 0.06 eV per atom and volumes by 1.7% on average. Its competing phases and elements may have used any of our builds. Put on one zero, their energies agreed within 0.13 meV per atom in nine of ten, but about one magnetic run in fifty ended in another state."}}, "run_times": {"relaxation_and_ground_state": ["The learned potential PET-MAD, first guess at the structure, which DFT may not use (12 atoms): 11 s on 4 vCPUs (Intel Xeon).", "r²SCAN+rVV10 single point (12 atoms, 24 k-points, spin-polarised): 27 s on 4 vCPUs (Intel Xeon 6975P-C).", "r²SCAN+rVV10 relaxation, 2 runs (12 atoms): 19 s (108 k-points, 2 steps) and 49 s (24 k-points, 8 steps) on 4 vCPUs.", "r²SCAN+rVV10 single point with band energies, 2 runs (12 atoms, 30 k-points): 20 s (bands at 17 k-points) and 25 s (bands at 55 k-points) on 4 vCPUs (Intel Xeon 6975P-C).", "Together these used 10 vCPU-minutes."]}}